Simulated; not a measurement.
{"formula": "BaHf4S8", "space_group": "R-3m", "property": "surface energy and work function", "of": {"face": "(0 1 -1 2)", "terminations": ["2 S, with BaHf2 at 0.18 Å beneath it as cut", "2 S, with 2 Hf at 0.20 Å beneath it as cut"]}, "method": {"name": "r²SCAN+rVV10 on a slab", "program": "dft", "known_error": "In our r²SCAN tests, work functions were 0.2 eV too low on average and up to 0.7 (37 faces of 16 crystals), and five elements' mean surface energies within 21% of measurement; compounds' are untested."}, "notes": ["The surface stress is rough: in our test on one face of a metal, it went from 0.8 to 1.9 N/m with the mesh and the thickness.", "The cut breaks 6.5 Hf–S (2.54 to 2.57 Å) and 1.6 Ba–S (3.09 Å) bonds per nm², for the two new faces together.", "The slab's two sides differ, so its energy and stress are their means, and any pair of numbers is in the order of the terminations.", "The slab is bare and stoichiometric. A learned potential (PET-OMat) chose its cut and starting positions, from which r²SCAN+rVV10 relaxed it, with its middle held. A reconstruction may have been missed, and no other thickness was tried.", "The values leave out spin–orbit coupling."], "caution": "Some of these results are doubtful; see the notes after them.", "structure": {"cell": {"a": 7.202, "c": 22.577}, "sites": [["Ba", "3a", 0, 0, 0], ["Hf", "3b", 0, 0, 0.5], ["Hf", "9d", 0.5, 0, 0.5], ["S", "6c", 0, 0, 0.2316], ["S", "18h", 0.1649, 0.8351, 0.566]], "relaxed_in": "r²SCAN+rVV10", "starting_structure": "a calculated one from the Alexandria database", "slab": {"atoms": 26, "thickness_A": 10.9, "surface_cell": {"a": 7.2, "b": 8.6, "gamma": 90.0}}}, "values": {"mean_surface_energy_J_per_m2": 0.65, "work_function_eV": [3.45, 4.6], "mean_tensile_surface_stress_averaged_over_directions_N_per_m": 0.5, "outer_atoms_move_out_from_slab_middle_A": [{"S": 0.4}, {"S": {"least": 0.06, "greatest": 0.55}}]}, "ground_state": {"method": "r²SCAN+rVV10", "program": "dft", "energy_above_hull_meV_per_atom": 12, "magnetic_order": "none"}, "notes_on_the_results": {"notes": ["Those differ slightly, which adds to the error of any difference between the runs, and can by itself fail a check."]}, "run_times": {"this_property": ["The learned potential PET-OMat, first guess at the structure, which DFT may not use (13 atoms): 10 s on 4 vCPUs (AMD EPYC).", "The learned potential PET-OMat, screening and relaxations of candidate slabs, 3 runs (at most 112 atoms): from 64 s (1 face) to 5.3 min (13 faces) on 16 vCPUs, summing to 7.5 min.", "r²SCAN+rVV10 relaxation in a fixed cell (26 atoms, 25 k-points, cell with vacuum, 4 steps): 3.0 min on 16 vCPUs (Intel Xeon).", "r²SCAN+rVV10 single point (26 atoms, 64 k-points, cell with vacuum): 78 s on 16 vCPUs (Intel Xeon).", "r²SCAN+rVV10 single point, 7 runs: from 40 s (13 atoms, 576 k-points) to 3.1 min (52 atoms, 40 k-points, cell with vacuum) on 16 vCPUs (Intel Xeon), summing to 12 min.", "r²SCAN+rVV10 relaxation in a fixed cell, 3 runs (cell with vacuum): from 69 s (26 atoms, 25 k-points, 7 steps) to 3.3 min (26 atoms, 25 k-points, 9 steps) on 16 vCPUs (Intel Xeon), summing to 7.1 min.", "Together these used 8.4 vCPU-hours.", "These runs were for 4 cuts of its faces together."]}}